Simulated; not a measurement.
{"formula": "CdCrPuO6", "space_group": "P-31c", "property": "effective masses", "method": {"name": "r²SCAN without spin–orbit coupling or phonons, as the bare bands' conductivity masses, averaged over each edge's carriers at 300 K", "program": "The DFT code and BoltzTraP2 26.3.1", "known_error": "We have no test on magnets or on bands as narrow as its electrons', whose masses depend strongly on the functional, and whose real carriers often hop as small polarons."}, "notes": ["A carrier's mass is the harmonic mean over directions.", "The distance to the next band is the least at one k-point, among the states within 0.1 eV of the edge.", "A density-of-states mass is that of one band with both spins which would hold as many carriers.", "The moments are held in their order, which a real crystal may have lost at 300 K. Another order, even of nearly the same energy, can halve or double a heavy mass.", "In reality an actinide's 5f bands are much changed by spin–orbit coupling and by correlation, which are left out, so the figures for any edge that is made of them are only a rough guide.", "Coordinates of k are in the reciprocal axes of the conventional cell.", "The remaining notes are on the crystal's structure and ground state.", "A partly filled 5f shell has several states in r²SCAN, and a calculation can end in one that is up to 0.1 eV per atom above the lowest, with another gap and another ranking of the magnetic orders.", "r²SCAN puts the filled 5f levels of plutonium too high and the empty ones too low, so the real gap may be much wider than r²SCAN's, as it was by 1.5 to 2 eV in our tests of three dioxides.", "r²SCAN can choose the wrong magnetic order, or give one to a crystal that really has none."], "caution": "Some of these results are doubtful; see the notes after them.", "values": {"electron_mass_mₑ": 9.5, "electron_masses_by_direction_mₑ": {"in the ab plane": 9.5, "along c": 9.6}, "electron_density_of_states_mass_mₑ": 11, "effective_density_of_conduction_states_at_300_K_per_cm3": 8.9e+20, "conduction_bottom_at": "near k = (0.23, 0, 0)", "distance_to_the_next_conduction_band_of_its_spin_eV": 0.0, "distance_to_the_conduction_bottom_of_the_other_spin_eV": 0.5, "hole_mass_mₑ": 2.8, "hole_masses_by_direction_mₑ": {"in the ab plane": 2.4, "along c": 4.0}, "hole_density_of_states_mass_mₑ": 2.9, "effective_density_of_valence_states_at_300_K_per_cm3": 1.2e+20, "valence_top_at": "Γ", "distance_to_the_next_valence_band_of_its_spin_eV": 0.0, "distance_to_the_valence_top_of_the_other_spin_eV": 1.29}, "structure": {"cell": {"a": 5.226, "c": 9.595}, "sites": [["Cd", "2b", 0, 0, 0], ["Cr", "2c", "1/3", "2/3", 0.25], ["Pu", "2d", "2/3", "1/3", 0.25], ["O", "12i", 0.0107, 0.364, 0.1396]], "relaxed_in": "r²SCAN", "starting_structure": "a calculated one from the Alexandria database"}, "ground_state": {"method": "r²SCAN", "program": "dft", "energy_above_hull_meV_per_atom": 192, "magnetic_order": "ferromagnetic"}, "notes_on_the_results": {"notes": ["Two bands of one spin meet at the valence top, to within 5 meV.", "HSE06 puts the conduction bottom at Γ, so the electrons' masses may differ from these.", "The gap of these bands, 0.37 eV, is well under HSE06's, 1.63, so their edges may be other states than the real ones, or have other shapes.", "The real crystal may be a metal, without these band edges.", "The remaining notes are on the crystal's structure and ground state.", "The ground state's moments on plutonium are the spins alone, without the orbital moments that spin–orbit coupling brings. The real moments on plutonium, and their order, may be quite different, or they may vanish."]}, "run_times": {"this_property": ["r²SCAN single point with band energies, 6 runs (18 atoms, 192 k-points, spin-polarised): from 16 s (bands at 12 k-points) to 2.1 min (bands at 320 k-points) on 16 vCPUs, summing to 6.1 min.", "BoltzTraP2, band interpolation and Boltzmann transport (18 atoms, 11 bands, 141 irreducible k-points): 6 s on 4 vCPUs (AMD EPYC).", "Together these used 97 vCPU-minutes."]}}